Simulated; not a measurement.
{"formula": "In2S3", "space_group": "P6_1", "property": "large polarons", "method": {"name": "r²SCAN+rVV10, by Fröhlich's model and Feynman's solution of it, from the band masses, the Born charges and the vibrations at Γ, with the response to a field in r²SCAN", "program": "dft", "known_error": "In our tests on six simple semiconductors and halides, the electrons' coupling lay within 20% of the value that follows from measurements in five (listed by Devreese, arXiv:cond-mat/0004497) and was half of it in CuCl (whose measured phonon we took from memory), and holes, edges of d or f bands and compounds of Pb, Bi or Po weren't tested."}, "notes": ["Spin–orbit coupling is left out. Where an edge is made of the levels of In, other than s levels, it can change that carrier's mass severalfold, and the other values change with the mass.", "Masses are in electron masses, at the polar phonons' energy from each band edge, and α is the Fröhlich coupling. The model leaves out short-range forces, which can trap a carrier whatever its α.", "The remaining notes are on the crystal's structure and ground state.", "The gap in r²SCAN+rVV10 is typically 20 to 30% too narrow, by our tests."], "structure": {"cell": {"a": 6.93, "c": 18.528}, "sites": [["In", "6a", -0.0058, 0.2975, 0], ["In", "6a", 0.0231, 0.3545, 0.3597], ["S", "6a", 0.0305, 0.3504, 0.4952], ["S", "6a", 0.0408, 0.3607, 0.1455], ["S", "6a", 0.0716, 0.7306, 0.3558]], "relaxed_in": "r²SCAN+rVV10", "starting_structure": "a guess, made by putting other elements into another crystal's structure, and relaxing or resizing it with learned potentials"}, "values": {"electron_frohlich_coupling": 0.775, "electron_polaron_binding_meV": 26, "electron_polaron_mass_m_e": 0.26, "hole_frohlich_coupling": 2.72, "hole_polaron_binding_meV": 95, "hole_polaron_mass_m_e": null, "mean_longitudinal_polar_phonon_meV": 33}, "ground_state": {"method": "r²SCAN+rVV10", "program": "dft", "energy_above_hull_meV_per_atom": 42, "magnetic_order": "none"}, "notes_on_the_results": {"notes": ["ε∞ is 5.50 and ε₀ is 10.1, and 1/ε∞ − 1/ε₀, as a mean over directions, is 0.0796. The longitudinal polar modes that screen most lie between 21 and 45 meV.", "Electrons, at Γ: the conductivity mass is 0.23, and α uses ⟨√m⟩² = 0.22. Summed over the polar modes, α is 0.78, and with a mean phonon of 33 meV the length √(ħ/2mω) is 22.7 Å. The polaron is bound by 26.0 meV, and its mass is 0.26.", "Holes, at Γ: the conductivity mass is 3.1, and α uses ⟨√m⟩² = 2.9. Summed over the polar modes, α is 2.72, and with a mean phonon of 33 meV the length √(ħ/2mω) is 6.2 Å. The polaron is bound by 94.6 meV, and its mass is 5.6. By direction and band, the masses run from about 0.66 to 4.6 or more, so one mass stands for them only roughly. The band is no ellipsoid, and by a rough estimate its warping could change the polaron's mass by over a fifth. So the polaron's mass counts as no value.", "Each band within 0.12 eV of an edge is calculated out to 0.4 Å⁻¹ from it, and interpolated smoothly between the calculated directions. The conductivity mass is from the carriers' mean squared speed in those bands, by Boltzmann's weights. Their kT is set to two fifths of the phonons' energy, so that a parabolic band's current would be carried at that energy.", "For the coupling and the range of masses, a band is taken as a parabola in each direction, which understates α and the polaron's mass where it flattens further out. Where it doesn't reach the phonons' energy, the parabola is fitted where it comes nearest to that, and is rough. In the coupling, a split-off band counts by its Boltzmann factor at 300 K, or is left out if it's over 0.04 eV away and flat in some direction. A polaron's mass is the conductivity mass times the factor that Feynman's whole solution gives for the ellipsoid that best fits its band.", "The remaining notes are on the crystal's structure and ground state.", "The crystal lies 42 meV per atom above another structure of this formula, a measured one (COD 4000813) in space group I4_1/amd."]}, "run_times": {"this_property": ["r²SCAN+rVV10 finite-difference Γ-point phonons with their ground state (30 atoms, 32 k-points): 8.5 min on 16 vCPUs (Intel Xeon).", "r²SCAN DFPT permittivity and Born charges with their ground state (30 atoms, 32 k-points, further k-points of its own for the field's response): 42 s on 16 vCPUs (AMD EPYC).", "r²SCAN+rVV10 single point with band energies (30 atoms, 32 k-points, bands at 49 k-points): 50 s on 16 vCPUs (Intel Xeon).", "Together these used 2.7 vCPU-hours."]}}